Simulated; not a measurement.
{"formula": "LaLuO3", "space_group": "R-3", "property": "spin–orbit splittings at the band edges", "method": {"name": "r²SCAN with spin–orbit coupling", "program": "dft", "known_error": "In our tests on 11 semiconductors with no atom heavier than tellurium, r²SCAN's split-off energies were typically 5% under the measured ones (in Carrier and Wei, arXiv:cond-mat/0403409), while its gaps are usually too narrow, and its spin splittings have had only one test against measurement (Sakano et al., arXiv:1205.3005)."}, "notes": ["The bands, and so the gap, were made self-consistent with spin–orbit coupling, with no atom moved.", "The crystal has an inversion, which with time reversal keeps every level twofold, so no band's spins are split.", "r²SCAN puts lutetium's filled 4f level too high, so it may form the valence top here or mix into it, where a real crystal's doesn't.", "Coordinates of k are in the reciprocal axes of the conventional cell.", "The remaining notes are on the crystal's structure and ground state.", "The gap in r²SCAN is typically 20 to 30% too narrow, by our tests."], "caution": "The crystal's structure or ground state is in some doubt; see the notes after the results.", "values": {"r²SCAN_gap_without_the_coupling_eV": 4.31, "r²SCAN_gap_with_the_coupling_eV": 4.22, "valence_top_at": "near k = (0.04, 0.46, 0.58)", "conduction_bottom_at": "Γ", "valence_spin_splitting_meV": 0, "valence_spin_splitting_coefficient_α_eV_Å": 0, "conduction_spin_splitting_meV": 0, "conduction_spin_splitting_coefficient_α_eV_Å": 0}, "measured": ["Measured on LaLuO3 (Pnma): optical gap 5.6 eV (at an unstated temperature, on a single crystal).", "Measured on LaLuO3 (perovskite, Pnma): optical gap 5.6 eV."], "structure": {"cell": {"a": 5.89, "c": 15.474}, "sites": [["La", "6c", 0, 0, 0.1321], ["Lu", "6c", 0, 0, 0.3516], ["O", "18f", 0.0273, 0.3038, 0.2538]], "relaxed_in": "r²SCAN", "starting_structure": "a calculated one from the Open Quantum Materials Database"}, "ground_state": {"method": "r²SCAN", "program": "dft", "energy_above_hull_meV_per_atom": 74, "magnetic_order": "none"}, "notes_on_the_results": {"notes": ["Without the coupling, neither edge is a threefold level that lies clear of the other bands, so no split-off energy is given.", "The remaining notes are on the crystal's structure and ground state.", "The crystal lies 74 meV per atom above another structure of this formula, one from the Materials Project in space group Pnma."]}, "run_times": {"this_property": ["r²SCAN+SOC single point with band energies (10 atoms, 4×4×4 k-mesh, with a search for the band edges over many further k-points): 6 s on 16 vCPUs (AMD EPYC)."]}}